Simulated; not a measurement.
{"formula": "Ba3Rh(CN)3", "space_group": "P6_3/m", "property": "electric field gradients and quadrupole couplings", "method": {"name": "r²SCAN", "program": "dft", "known_error": "In our tests on 74 crystals, 83 quadrupole couplings of various elements lay typically 10% from the measured ones, and within 25% four times in five, though small ones can be far off."}, "notes": ["The gradients are for atoms at rest. Vzz is the tensor's principal value of largest size. A coupling is the size of eQVzz/h, for the isotope's tabulated quadrupole moment Q (Stone, IAEA, INDC(NDS)-0833, 2021)."], "structure": {"cell": {"a": 9.27, "c": 5.82}, "sites": [["Ba", "6h", 0.3754, 0.0686, 0.25], ["Rh", "2c", "1/3", "2/3", 0.25], ["C", "6h", 0.1456, 0.6978, 0.25], ["N", "6h", 0.0284, 0.7241, 0.25]], "relaxed_in": "r²SCAN", "starting_structure": "a calculated one from the Materials Project"}, "values": {"sites": {"Ba": {"Vzz_1e21_V_per_m2": 10.5, "asymmetry": 0.44, "isotope": "137Ba", "quadrupole_coupling_size_MHz": 59.9, "highest_NQR_line_MHz": 30.9}, "Rh": {"Vzz_1e21_V_per_m2": 9.01, "asymmetry": 0.0}, "C": {"Vzz_1e21_V_per_m2": -5.33, "asymmetry": 0.16}, "N": {"Vzz_1e21_V_per_m2": -4.1, "asymmetry": 0.72, "Vzz_axis": "at right angles to c (towards a neighbouring C)", "isotope": "14N", "quadrupole_coupling_size_MHz": 2.03, "highest_NQR_line_MHz": 1.89}}}, "ground_state": {"method": "r²SCAN", "program": "dft", "energy_above_hull_meV_per_atom": 0, "magnetic_order": "none"}, "notes_on_the_results": {"notes": ["By Löwdin's projections, N's p orbital along the axis of Vzz holds 1.40 electrons, and the two across it 1.30 each on average. These counts move charge from anions to cations, so they compare only between sites with like neighbours, and to about 0.03 electron. So small an imbalance says little about the gradient.", "The remaining notes are on the crystal's structure and ground state.", "At its size, the gap in r²SCAN is typically 20 to 40% too narrow, by our tests, and can be under half the real one."]}, "run_times": {"this_property": ["r²SCAN single point with electric field gradients (20 atoms, 112 k-points): 22 s on 4 vCPUs (AMD EPYC).", "r²SCAN single point (20 atoms, 112 k-points): 16 s on 4 vCPUs (AMD EPYC).", "Together these used 2.5 vCPU-minutes."]}}